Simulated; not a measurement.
{"formula": "Sc2ZrZn3", "space_group": "P-3m1", "property": "plasma frequency and Fermi velocity", "method": {"name": "r²SCAN", "program": "The DFT code and BoltzTraP2 26.3.1", "known_error": "In our tests on 28 metals, its plasma frequencies missed the measured ones by 13% in the median and were mostly too high, most of all in the magnets Fe and FeSn, at 1.7 and 2.6 times the measured."}, "notes": ["BoltzTraP2 interpolated the bands from 2046 irreducible k-points. The sums over the Fermi surface are at 300 K, without spin–orbit coupling, averaged over magnetic domains. The plasma frequency is Drude's, unscreened. All electrons are taken to have one mean free path λ, which isn't calculated. Correlations that make electrons heavier are left out.", "These are the figures of the magnetic order that is given, and can change much with that order."], "caution": "The crystal's structure or ground state is in some doubt; see the notes after the results.", "values": {"plasma_frequency_eV": 2.79, "rms_fermi_velocity_1e5_m_per_s": 2.92, "resistivity_times_mean_free_path_1e-16_ohm_m2": 20.7, "lowest_plasma_frequency_eV": 2.73, "highest_plasma_frequency_eV": 2.91, "resistivity_times_mean_free_path_along_best_axis_1e-16_ohm_m2": 19.4, "resistivity_times_mean_free_path_along_worst_axis_1e-16_ohm_m2": 21.5}, "structure": {"cell": {"a": 4.701, "c": 5.779}, "sites": [["Sc", "2d", "1/3", "2/3", 0.334], ["Zr", "1a", 0, 0, 0], ["Zn", "1b", 0, 0, 0.5], ["Zn", "2d", "1/3", "2/3", 0.8316]], "relaxed_in": "r²SCAN", "starting_structure": "a calculated one from the Alexandria database"}, "ground_state": {"method": "r²SCAN", "program": "dft", "energy_above_hull_meV_per_atom": 17, "magnetic_order": "antiferromagnetic"}, "notes_on_the_results": {"notes": ["The plasma frequency is 2.73 eV in the ab plane and 2.91 along c, with a root mean square of 2.79. On their own k-mesh, these sums have 0.64 states per eV and atom at the Fermi level.", "The resistivity times λ is 21.5 × 10⁻¹⁶ Ω m² in the ab plane and 19.4 along c, with a harmonic mean of 20.7.", "The remaining notes are on the crystal's structure and ground state.", "Another structure of this formula, one from Alexandria in space group P4/mmm, lies 10 meV per atom below the crystal.", "DFT often gives a metal weak moments that the real one lacks, so this one's may not be real.", "In its magnetic order, a distortion strains the crystal by up to 0.4%, which is averaged out in the structure that is given."]}, "run_times": {"this_property": ["r²SCAN single point with band energies, 8 runs (12 atoms, 540 k-points, spin-polarised): from 20 s (bands at 94 k-points) to 1.8 min (bands at 1,023 k-points) on 16 vCPUs, summing to 8.2 min.", "BoltzTraP2, band interpolation and Boltzmann transport, 4 runs (12 atoms, 14 bands): from 4 s (270 irreducible k-points) to 20 s (2,046 irreducible k-points) on 4 vCPUs (Intel Xeon), summing to 36 s.", "Together these used 2.2 vCPU-hours."]}}